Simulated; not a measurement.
{"formula": "YAgO2", "space_group": "P6_3/mmc", "property": "lattice thermal conductivity", "of": {"temperature_K": 600}, "method": {"name": "the phonons' Boltzmann equation with three-phonon, four-phonon and isotope scattering, and wave-like tunnelling between branches, on forces from r²SCAN", "program": "The DFT code, phono3py 4.13 and FourPhonon 1.3, with our own scripts for the force constants", "known_error": "In our test of r²SCAN near 300 K on 44 crystals that are bonded in three dimensions, it lay typically 13% above single crystals' measured values and 50% above polycrystals', and one in ten was off by a factor of 2."}, "notes": ["The crystal is taken as perfectly ordered, and any mixing of its elements on one kind of site, as in a solid solution, would usually lower the conductivity, and greatly if their masses differ widely.", "The conductivity is a mean over directions, for the perfect lattice as it is at 0 K, whether or not that survives to this temperature.", "The force constants were fitted to the forces in 78 randomly displaced supercells, with Born charges found by perturbation theory with r²SCAN.", "The strongest bonds set the cubic forces' share, which says little of a loosely held atom.", "The carriers' medians are weighted by the heat that each mode carries, and that of the free path needn't be the product of the other two. These medians follow whichever modes still carry the heat, so more scattering can raise them.", "Branches are counted from the lowest at each wavevector.", "The phonons' mesh has 1,445 wavevectors, and a listed mode's share of the heat is that of all its equivalent wavevectors together. The modes nearest Γ also stand for the longer waves that the mesh misses, so their shares, and those of the lowest frequencies, depend on the mesh. The four-phonon rates are sampled at random, so the lifetime and share of a mode that is scattered mostly that way can be far off.", "Tunnelling between branches is in the conductivity, and is left out of the shares of the heat and of the medians.", "Wavevectors q are in the reciprocal axes of the conventional cell.", "The remaining notes are on the crystal's structure and ground state.", "r²SCAN puts Cu's and Ag's filled d levels too high, so such a compound's gap is typically 0.8 to 1.5 eV too narrow, and can close."], "caution": "Some of these results are doubtful; see the notes after them.", "values": {"conductivity_W_per_m_K": 7.8, "conductivity_by_axis_W_per_m_K": {"a": 6.2, "b": 6.2, "c": 11}, "isotopically_pure_conductivity_W_per_m_K": 7.8, "conductivity_in_100_nm_grains_W_per_m_K": 5.4, "conductivity_by_axis_within_one_100_nm_grain_W_per_m_K": {"a": 4.4, "b": 4.4, "c": 7.3}, "frequency_below_which_heat_is_carried_in_100_nm_grains_cm-1": {"50%": 90, "90%": 232}, "percent_of_heat_by_the_lowest_three_branches_in_100_nm_grains": 25, "lattice_thermal_diffusivity_mm2_per_s": 3.2, "isochoric_heat_capacity_MJ_per_m3_K": 2.39, "heat_carriers": {"median_free_path_nm": 27, "median_speed_km_per_s": 3.2, "median_lifetime_ps": 8.2, "percent_of_heat_capacity_that_carries_half_the_heat": 1.7}, "frequency_below_which_heat_is_carried_cm-1": {"50%": 72, "90%": 199}, "percent_of_heat_by_frequency_cm-1": {"0 to 50": 43, "50 to 100": 23, "100 to 150": 17, "150 to 200": 7, "200 to 250": 4, "250 to 300": 1, "300 to 350": 1, "over 350": 4}, "percent_of_heat_by_branch": {"1": 19, "2": 14, "3": 6, "4": 5, "5": 17, "6": 7, "7 to 24": 32}, "modes_that_carry_the_most_heat": [{"branch": 2, "at": "q = (1/17, 0, 1/5)", "equivalent_wavevectors": 12, "frequency_cm-1": 28, "speed_km_per_s": 3.1, "lifetime_ps": 88, "percent_of_heat": 4.7}, {"branch": 1, "at": "q = (1/17, 1/17, 1/5)", "equivalent_wavevectors": 12, "frequency_cm-1": 33, "speed_km_per_s": 4.2, "lifetime_ps": 45, "percent_of_heat": 3.5}, {"branch": 1, "at": "q = (1/17, 0, 1/5)", "equivalent_wavevectors": 12, "frequency_cm-1": 22, "speed_km_per_s": 2.8, "lifetime_ps": 73, "percent_of_heat": 3.2}, {"branch": 2, "at": "q = (1/17, 0, 0)", "equivalent_wavevectors": 6, "frequency_cm-1": 20, "speed_km_per_s": 2.9, "lifetime_ps": 100, "percent_of_heat": 2.8}, {"branch": 1, "at": "q = (2/17, 0, 1/5)", "equivalent_wavevectors": 12, "frequency_cm-1": 34, "speed_km_per_s": 4.1, "lifetime_ps": 32, "percent_of_heat": 2.3}, {"branch": 5, "at": "q = (0, 0, 1/5)", "equivalent_wavevectors": 2, "frequency_cm-1": 36, "speed_km_per_s": 6.7, "lifetime_ps": 54, "percent_of_heat": 2.3}, {"branch": 1, "at": "q = (2/17, 1/17, 1/5)", "equivalent_wavevectors": 24, "frequency_cm-1": 37, "speed_km_per_s": 3.5, "lifetime_ps": 22, "percent_of_heat": 2.1}, {"branch": 4, "at": "q = (1/17, 0, 1/5)", "equivalent_wavevectors": 12, "frequency_cm-1": 42, "speed_km_per_s": 5.1, "lifetime_ps": 14, "percent_of_heat": 2.0}], "heat_capacity_weighted_anharmonic_linewidth_percent_of_frequency": 3.9, "that_linewidth_without_four_phonon_scattering_percent": 2.4, "cubic_forces_at_classical_thermal_displacements_percent_of_harmonic": 27, "four_phonon_percent_of_heat_carrying_phonons_scattering": 26, "tunnelling_percent_of_conductivity": 3}, "structure": {"cell": {"a": 3.504, "c": 12.408}, "sites": [["Ag", "2c", "1/3", "2/3", 0.25], ["Y", "2a", 0, 0, 0], ["O", "4f", "1/3", "2/3", 0.0841]], "relaxed_in": "r²SCAN", "starting_structure": "a calculated one from the Materials Project"}, "ground_state": {"method": "r²SCAN", "program": "dft", "energy_above_hull_meV_per_atom": 0, "magnetic_order": "none"}, "notes_on_the_results": {"notes": ["The conductivity would be 52% higher without four-phonon scattering, and 1% lower in the relaxation-time approximation.", "Our own correction for the longest sound waves, which phono3py's mesh samples poorly, gives 8% of the conductivity.", "The grains' walls are taken to scatter every phonon. The conductivity in grains includes 0.25 W/(m K) of tunnelling, which was calculated again with the walls' scattering added to the modes' widths. The values by axis within one grain include tunnelling.", "Tunnelling isn't calculated again for the mean values without four-phonon scattering and with one isotope of each element, but is held at 0.25 W/(m K).", "By the fitted force constants, the lowest optical mode at Γ is 32 cm⁻¹, moving the atoms mostly perpendicular to c, with 74% of its kinetic energy on Y and 26% on O; and the lowest mode of the waves that double the cell, at A, is 19 cm⁻¹, moving the atoms mostly perpendicular to c, with 49% of its kinetic energy on Y, 33% on Ag and 17% on O. Under 40 cm⁻¹ the fit can be off by tens of cm⁻¹, and can hide a weak instability. A mode can be low because its atoms are heavy, so these shares needn't show which atom is held most loosely.", "A separate calculation of its harmonic spectrum, by frozen waves, found no imaginary mode at its own wavevectors."]}, "run_times": {"this_property": ["Drawing of randomly displaced supercells: 1 s on 4 vCPUs (AMD EPYC).", "r²SCAN single point, 79 runs: from 5 s (24 atoms, 4 k-points) to 27 s (32 atoms, 8 k-points) on 4 vCPUs, summing to 15 min.", "r²SCAN single point, 3 runs: from 10 s (40 atoms, 12 k-points) to 11 s (32 atoms, 8 k-points) on 16 vCPUs (AMD EPYC), summing to 32 s.", "r²SCAN DFPT permittivity and Born charges with their ground state (8 atoms, 98 k-points, further k-points of its own for the field's response): 18 s on 4 vCPUs (Intel Xeon Platinum 8488C).", "phono3py and FourPhonon, phonon Boltzmann transport with three-phonon scattering and randomly sampled four-phonon processes, after a fit of force constants to given forces (8 atoms, 1,445 three-phonon q-points): 3.0 min on 16 vCPUs (AMD EPYC).", "Together these used 2.0 vCPU-hours."]}}